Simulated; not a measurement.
{"formula": "SrRuPdGe2", "space_group": "I-4m2", "property": "Bader charges", "method": {"name": "r²SCAN, with Bader's analysis of the density", "program": "our DFT code", "known_error": "In our tests on over 100 crystals, our DFT code's and VASP's mean charges of an element differed by 0.01 e in the median, and by about 0.3 e at most, in perchlorates, where our DFT code's match a calculation with all the electrons."}, "notes": ["A Bader charge is not an oxidation state: in a salt it's usually smaller, and in an alloy it also counts how the atoms share the space.", "Our own script averages the atoms' charges, and gives any maximum of the density on a bond between two like atoms of a non-metal or metalloid to those atoms.", "Electrons between the atoms, as in an electride, count as an atom's unless the density has a maximum there."], "structure": {"cell": {"a": 4.205, "c": 10.963}, "sites": [["Sr", "2a", 0, 0, 0], ["Ru", "2c", 0, 0.5, 0.25], ["Pd", "2d", 0, 0.5, 0.75], ["Ge", "4e", 0, 0, 0.3684]], "relaxed_in": "r²SCAN", "starting_structure": "a calculated one from the Alexandria database"}, "values": {"mean_charges_e": {"Sr": 1.4, "Ru": -0.45, "Pd": -0.59, "Ge": -0.19}, "mean_basin_volumes_Å3": {"Sr": 18.1, "Ru": 20.1, "Pd": 19.6, "Ge": 19.6}}, "ground_state": {"method": "r²SCAN", "program": "our DFT code", "energy_above_hull_meV_per_atom": 0, "magnetic_order": "none"}, "run_times": {"this_property": ["Our DFT code, r²SCAN single point with Bader charges (5 atoms, 864 k-points): 19 s on 4 vCPUs (AMD EPYC)."]}}